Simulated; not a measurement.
{"material": "amorphous SiO₂/largely crystalline HfO₂ with an oxide layer of 50% Lu and 50% Pm", "family": "dipole layers between amorphous silica and largely crystalline hafnia", "design": {"dopant": "Lu", "codopant": "Pm", "share": 50}, "added_cations_1e14_per_cm2": {"Lu": 3.63, "Pm": 3.63}, "method": "Learned potentials made this structure. NEP89 quenched the two films, and PET-MAD relaxed them, and then, with every mass set to 25 u, melted the middle of the stack at 5000 K, held it at 3200 K for 4.5 ps, cooled it to 1400 K in 9 ps and then to 100 K, and relaxed it. r²SCAN in our DFT code at 500 eV (PAW, Γ point, dipole correction) then relaxed it for up to 12 steps, towards 0.12 eV/Å. Atoms tagged 0 stayed where the potentials put them, and those tagged 2 moved as one body. The undoped stacks' and crystalline oxides' values were calculated beforehand in our DFT code, with the same PAW files. A threshold shift is the vacuum step of a blank, which is the same stack with a layer of HfO₂, less this stack's. The learned potential is poor for open 4f shells, so it melted La in place of Pm, and only the DFT relaxation tells the two apart. There Pm is trivalent, with its 4f electrons held in the core, so their levels are left out of the gap.", "check_against_measurements": "This method missed its check: for six elements, differences between mean shifts were 0.32 V off, where 0.25 was allowed and predicting no change gives 0.44. That supports a large change's direction, and not its size. The other quantities are unchecked. No measured shift was compared for Lu. No measured shift was compared for Pm.", "limits": "There is no silicon channel, gate metal or fixed charge, and the layer was put at the interface by hand. The potentials have no explicit long-range electrostatics. PET-MAD's energies favour large dipoles more than r²SCAN's do, so it probably exaggerates differences between layers. The slab's free faces can set its gap. The melt's height is fixed by an assumed volume for each oxide, which the added thickness mostly repeats.", "note": "This is one small glass. Its step scatters from glass to glass by 0.6 to 1.2 V, depending on the layer, so only the mean of many is a prediction. A state's shares are as our DFT code divides it among the atoms, and another division would give other shares.", "caution": "Some of these results are doubtful; see the notes after them.", "zero_of_the_shifts": "The blank only adds HfO₂ to HfO₂, which should shift nothing, yet its vacuum step lies 0.26 ± 0.05 V from that of the stack with no layer, for an unknown cause. So the zero of these shifts is unsure by about that much, and those from the blank were mostly more negative than the measured ones.", "threshold_shift_of_all_cells_V": {"mean": -0.48, "standard_error": 0.073, "cells": 127, "mean_from_the_stack_with_no_layer": -0.215}, "r2SCAN": {"vacuum_step_hafnia_less_silica_eV": -0.239, "slab_gap_eV": 3.851, "highest_filled_state_shares": {"Si": 0.0, "O": 0.95, "Hf": 0.03, "Pm": 0.0, "Lu": 0.02}, "lowest_empty_state_shares": {"Si": 0.07, "O": 0.6, "Hf": 0.14, "Pm": 0.04, "Lu": 0.15}, "threshold_shift_V": -1.156, "largest_force_left_eV_per_angstrom": 0.055, "dopants": {"Lu": {"effective_coordination_number": 4.56, "oxygen_bond_angstrom": 2.174, "share_of_its_oxygens_on_Si": 0.31, "share_of_its_oxygens_on_Hf": 0.75}, "Pm": {"effective_coordination_number": 5.43, "oxygen_bond_angstrom": 2.416, "share_of_its_oxygens_on_Si": 0.36, "share_of_its_oxygens_on_Hf": 0.73}}, "Si_O_Si_bridges": 42, "oxygens_on_one_Si": 12, "O_O_bonds": 0}, "structure_from_the_learned_potentials": {"cell_angstrom": [10.5, 10.5, 29.0], "elements": "Si O O Si O O O O O O O O O O Si O O O O Si O Si O Si O O O Si O O Si O Si Si O O O O O Si O O Si Si Si Si Si O O O O O O Si Si O O O Si Si Si Si O O O O O O Si Si O O O O Hf O O Hf Hf O O Hf O O O O O Hf Hf O O Hf Hf O O Hf O O O O O Hf O O O Hf Hf Hf O O Hf O O O Hf O O O O O O O O Hf O Hf Hf Hf Hf O O O O O O O O Hf Hf Hf Hf O O O Pm Lu O O O Lu Lu Pm Pm O O O Lu Pm O O O O O O", "tags": "10011111001101001000000010101101100110010001010000011001001111001111100122122122222111111222112121112121222112121222112211221121211122121222111111111111111111111111", "positions_angstrom": [[5.682, 4.421, 9.549], [6.033, 1.217, 6.267], [3.886, 8.082, 8.583], [3.31, 3.117, 10.946], [1.044, 6.508, 11.816], [3.684, 6.715, 11.49], [10.176, 9.843, 10.338], [6.662, 3.05, 9.412], [4.447, 2.524, 7.993], [1.002, 2.716, 5.23], [9.445, 7.334, 10.217], [6.427, 2.329, 13.537], [8.086, 0.843, 7.952], [1.735, 7.853, 9.836], [3.244, 1.565, 8.523], [6.092, 9.52, 7.799], [2.262, 3.88, 11.865], [9.304, 9.105, 8.002], [6.905, 5.936, 5.995], [1.547, 9.244, 5.834], [5.449, 5.414, 8.246], [9.769, 4.477, 8.462], [0.288, 3.91, 7.362], [2.596, 6.413, 5.957], [6.156, 7.762, 11.898], [10.462, 9.365, 5.554], [7.664, 9.159, 10.198], [6.982, 0.121, 6.969], [4.155, 0.857, 13.995], [4.18, 4.089, 10.031], [2.14, 1.703, 5.845], [8.553, 1.38, 10.635], [4.752, 3.591, 15.839], [4.805, 9.402, 8.77], [7.857, 9.764, 5.901], [9.115, 3.112, 8.937], [5.322, 5.662, 13.266], [8.753, 5.523, 7.772], [1.642, 5.239, 5.359], [4.844, 2.162, 13.349], [5.622, 3.816, 6.094], [9.032, 7.354, 5.938], [8.516, 5.862, 6.208], [6.434, 9.238, 11.277], [4.952, 2.414, 6.443], [9.748, 0.471, 11.422], [9.152, 8.893, 6.366], [4.192, 6.049, 5.937], [2.104, 0.169, 5.293], [2.278, 7.878, 5.252], [9.487, 4.816, 5.347], [2.68, 1.989, 9.96], [2.273, 8.797, 12.332], [5.515, 5.344, 6.61], [2.284, 7.912, 8.334], [5.158, 9.584, 10.324], [2.138, 6.531, 7.512], [2.01, 1.713, 7.481], [9.139, 8.825, 9.622], [2.256, 7.544, 11.353], [10.155, 6.112, 10.995], [8.001, 2.022, 9.219], [3.814, 0.082, 8.361], [1.738, 9.137, 7.437], [0.038, 5.058, 9.781], [0.601, 1.275, 11.867], [6.14, 5.439, 10.754], [6.388, 7.716, 17.744], [5.296, 6.393, 11.838], [0.465, 4.179, 5.772], [3.65, 2.209, 5.495], [3.063, 9.488, 15.365], [7.215, 10.087, 23.704], [1.967, 3.076, 23.721], [10.206, 8.672, 18.95], [1.967, 10.08, 23.709], [4.41, 6.573, 23.77], [9.473, 5.138, 19.628], [5.839, 3.076, 22.23], [9.654, 3.08, 23.767], [7.214, 3.083, 23.697], [0.594, 10.081, 22.237], [9.656, 6.583, 23.761], [9.091, 2.506, 13.459], [8.783, 7.096, 19.488], [4.341, 10.364, 17.871], [5.715, 2.554, 19.997], [8.184, 2.824, 17.244], [2.03, 5.031, 19.532], [1.967, 6.583, 23.72], [4.41, 3.071, 23.765], [0.596, 3.082, 22.246], [4.629, 0.048, 15.937], [0.515, 3.486, 20.011], [9.98, 4.831, 21.952], [7.226, 1.04, 19.623], [2.003, 8.328, 21.757], [1.568, 8.315, 18.137], [5.9, 9.942, 20.107], [1.03, 3.575, 14.206], [7.251, 8.33, 21.752], [9.959, 5.983, 16.278], [9.978, 8.332, 21.946], [0.569, 10.078, 20.125], [2.006, 4.833, 21.764], [8.509, 8.331, 23.334], [3.259, 1.323, 23.342], [0.443, 1.395, 18.878], [0.62, 6.46, 20.194], [7.253, 4.838, 21.748], [4.264, 1.914, 18.636], [4.41, 10.073, 23.768], [8.872, 2.025, 19.107], [9.656, 10.081, 23.76], [8.506, 1.331, 23.331], [7.25, 1.332, 21.746], [6.346, 3.812, 16.099], [0.276, 5.295, 18.051], [9.978, 1.334, 21.947], [4.723, 1.324, 21.946], [6.595, 1.617, 17.821], [3.938, 4.923, 16.213], [4.728, 4.827, 21.955], [3.259, 8.323, 23.343], [2.427, 1.31, 18.962], [7.057, 8.216, 19.609], [8.506, 4.831, 23.334], [10.349, 2.216, 15.19], [5.84, 10.077, 22.235], [3.526, 3.817, 18.826], [10.456, 2.468, 17.181], [9.142, 4.123, 15.733], [2.003, 1.336, 21.758], [4.727, 8.325, 21.952], [0.788, 0.442, 14.86], [7.216, 6.582, 23.714], [8.469, 1.402, 15.674], [0.597, 6.582, 22.243], [5.845, 6.577, 22.24], [3.262, 4.824, 23.348], [7.712, 0.772, 13.83], [8.194, 6.55, 15.227], [9.358, 5.2, 12.078], [8.359, 9.745, 19.155], [7.579, 4.662, 13.937], [1.097, 9.071, 16.206], [8.021, 4.563, 18.376], [3.355, 6.475, 19.232], [1.01, 6.636, 15.299], [2.21, 0.07, 13.367], [0.177, 3.376, 12.24], [3.203, 8.831, 19.563], [2.66, 5.322, 14.097], [6.534, 10.32, 12.434], [9.136, 10.342, 12.782], [4.253, 3.388, 14.266], [7.594, 8.303, 16.187], [5.355, 5.413, 18.409], [6.5, 9.972, 15.278], [4.285, 2.154, 16.529], [4.339, 2.241, 11.848], [0.075, 10.33, 17.643], [5.924, 6.662, 20.176], [9.61, 7.976, 16.939]]}, "structure_after_r2SCAN": {"cell_angstrom": [10.5, 10.5, 29.0], "elements": "Si O O Si O O O O O O O O O O Si O O O O Si O Si O Si O O O Si O O Si O Si Si O O O O O Si O O Si Si Si Si Si O O O O O O Si Si O O O Si Si Si Si O O O O O O Si Si O O O O Hf O O Hf Hf O O Hf O O O O O Hf Hf O O Hf Hf O O Hf O O O O O Hf O O O Hf Hf Hf O O Hf O O O Hf O O O O O O O O Hf O Hf Hf Hf Hf O O O O O O O O Hf Hf Hf Hf O O O Pm Lu O O O Lu Lu Pm Pm O O O Lu Pm O O O O O O", "tags": "10011111001101001000000010101101100110010001010000011001001111001111100122122122222111111222112121112121222112121222112211221121211122121222111111111111111111111111", "positions_angstrom": [[5.611, 4.411, 9.539], [6.033, 1.217, 6.267], [3.886, 8.082, 8.583], [3.268, 3.176, 10.858], [0.97, 6.48, 11.813], [3.598, 6.673, 11.559], [10.137, 9.835, 10.316], [6.617, 3.055, 9.403], [4.447, 2.524, 7.993], [1.002, 2.716, 5.23], [9.413, 7.322, 10.17], [6.342, 2.384, 13.478], [8.086, 0.843, 7.952], [1.699, 7.799, 9.812], [3.244, 1.565, 8.523], [6.092, 9.52, 7.799], [2.209, 3.87, 11.813], [9.304, 9.105, 8.002], [6.905, 5.936, 5.995], [1.547, 9.244, 5.834], [5.449, 5.414, 8.246], [9.769, 4.477, 8.462], [0.288, 3.91, 7.362], [2.596, 6.413, 5.957], [6.09, 7.739, 11.852], [10.462, 9.365, 5.554], [7.622, 9.125, 10.171], [6.982, 0.121, 6.969], [4.079, 0.888, 13.755], [4.043, 4.178, 9.885], [2.14, 1.703, 5.845], [8.507, 1.378, 10.609], [4.529, 3.616, 15.626], [4.805, 9.402, 8.77], [7.857, 9.764, 5.901], [9.08, 3.123, 8.922], [5.309, 5.655, 13.281], [8.753, 5.523, 7.772], [1.642, 5.239, 5.359], [4.779, 2.216, 13.182], [5.622, 3.816, 6.094], [9.032, 7.354, 5.938], [8.516, 5.862, 6.208], [6.39, 9.21, 11.243], [4.952, 2.414, 6.443], [9.694, 0.461, 11.392], [9.152, 8.893, 6.366], [4.192, 6.049, 5.937], [2.104, 0.169, 5.293], [2.278, 7.878, 5.252], [9.487, 4.816, 5.347], [2.646, 1.984, 9.943], [2.166, 8.807, 12.243], [5.515, 5.344, 6.61], [2.284, 7.912, 8.334], [5.118, 9.587, 10.315], [2.138, 6.531, 7.512], [2.01, 1.713, 7.481], [9.105, 8.818, 9.608], [2.184, 7.514, 11.34], [10.078, 6.113, 10.988], [7.962, 2.032, 9.206], [3.814, 0.082, 8.361], [1.738, 9.137, 7.437], [0.011, 5.033, 9.802], [0.544, 1.284, 11.792], [6.043, 5.377, 10.788], [6.176, 7.579, 17.409], [5.23, 6.37, 11.86], [0.465, 4.179, 5.772], [3.65, 2.209, 5.495], [2.927, 9.532, 15.118], [6.956, 10.05, 23.371], [1.708, 3.039, 23.388], [9.995, 8.632, 18.67], [1.708, 10.044, 23.376], [4.152, 6.536, 23.437], [9.239, 5.11, 19.334], [5.581, 3.04, 21.897], [9.396, 3.043, 23.434], [6.956, 3.047, 23.364], [0.336, 10.045, 21.904], [9.397, 6.547, 23.428], [8.973, 2.521, 13.279], [8.551, 7.06, 19.201], [4.072, 10.332, 17.64], [5.483, 2.517, 19.692], [7.924, 2.836, 17.019], [1.8, 4.999, 19.198], [1.708, 6.547, 23.387], [4.152, 3.034, 23.432], [0.338, 3.046, 21.913], [4.491, 0.066, 15.742], [0.268, 3.467, 19.7], [9.721, 4.794, 21.619], [6.966, 0.962, 19.291], [1.744, 8.292, 21.425], [1.388, 8.341, 17.899], [5.635, 9.863, 19.777], [0.867, 3.661, 14.079], [6.993, 8.294, 21.42], [9.83, 5.981, 15.954], [9.719, 8.296, 21.613], [0.271, 10.069, 19.83], [1.747, 4.797, 21.432], [8.251, 8.295, 23.002], [3.0, 1.287, 23.01], [0.189, 1.373, 18.644], [0.398, 6.44, 19.863], [6.994, 4.802, 21.415], [4.001, 1.908, 18.385], [4.151, 10.037, 23.435], [8.597, 1.987, 18.837], [9.397, 10.045, 23.427], [8.247, 1.294, 22.998], [6.991, 1.295, 21.413], [6.103, 3.876, 15.944], [0.046, 5.274, 17.737], [9.72, 1.298, 21.614], [4.464, 1.288, 21.613], [6.343, 1.562, 17.502], [3.684, 4.938, 15.981], [4.47, 4.791, 21.622], [3.0, 8.286, 23.01], [2.157, 1.367, 18.683], [6.821, 8.15, 19.282], [8.248, 4.794, 23.002], [10.219, 2.254, 15.05], [5.582, 10.04, 21.902], [3.348, 3.834, 18.528], [10.269, 2.517, 16.997], [8.921, 4.12, 15.521], [1.744, 1.299, 21.425], [4.468, 8.288, 21.619], [0.694, 0.522, 14.714], [6.958, 6.546, 23.381], [8.342, 1.416, 15.517], [0.338, 6.545, 21.91], [5.587, 6.541, 21.907], [3.003, 4.788, 23.015], [7.618, 0.804, 13.715], [8.089, 6.545, 14.892], [9.221, 5.217, 12.027], [8.092, 9.68, 18.77], [7.482, 4.63, 13.762], [0.94, 9.096, 15.98], [7.739, 4.555, 18.152], [3.128, 6.454, 18.885], [0.919, 6.623, 15.032], [2.119, 0.106, 13.231], [0.074, 3.385, 12.102], [3.051, 8.688, 19.299], [2.493, 5.289, 13.938], [6.472, 10.328, 12.352], [9.078, 10.318, 12.738], [4.082, 3.416, 14.046], [7.436, 8.255, 15.916], [5.114, 5.415, 18.089], [6.368, 9.992, 15.111], [4.061, 2.164, 16.279], [4.453, 2.396, 11.643], [-0.162, 10.315, 17.363], [5.64, 6.641, 19.848], [9.463, 7.929, 16.652]]}, "notes_on_the_results": {"known_limit": "Where our DFT code holds a lanthanide's 4f shell in the core, it uses pslibrary's PAW files with an added f projector. That projector was set by agreement with VASP, so a repeat in VASP isn't wholly independent. "}, "run_times": ["melt and quench of 2 cells with the learned potential PET-MAD, 64 runs (164 atoms): 2,799 to 5,466 s each on 4 vCPUs (AMD EPYC, Intel Xeon).", "r²SCAN relaxation in our DFT code, 128 runs (164 atoms): 192 to 1,588 s each on 16 vCPUs (AMD EPYC, Intel Xeon).", "HSE06 single point in our DFT code, 4 runs (164 atoms): 889 to 1,066 s each on 16 vCPUs (Intel Xeon)."]}